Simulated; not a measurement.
{"formula": "AuGaSe2", "space_group": "I-42m", "property": "relaxed structure and formation energy", "method": {"name": "r²SCAN+rVV10", "program": "dft"}, "notes": ["A learned potential took the relaxation's first steps, and DFT finished it. No distortion of lower symmetry was looked for, except any that an order of spins or orbitals brings, so the crystal may be unstable against one.", "The values with spin–orbit coupling rest on a further run, with no atom moved. All the others leave it out.", "The hull is built from a list of measured and predicted phases of these elements, in the same method. Most of those were relaxed by a learned potential and then loosely by DFT, which in a few left the potential's cell as it was.", "In our tests the cohesive energies of 22 transition metals missed by 0.4 eV per atom on average, and a compound carries its elements' errors in proportion.", "The formation energy is relative to fcc Au, α-Ga and trigonal Se.", "The gap in r²SCAN+rVV10 is typically 20 to 30% too narrow, by our tests."], "structure": {"cell": {"a": 5.609, "c": 13.138}, "sites": [["Au", "4e", 0, 0, 0.1064], ["Ga", "4d", 0, 0.5, 0.25], ["Se", "8i", 0.2023, 0.2023, 0.3616]], "relaxed_in": "r²SCAN+rVV10", "before_relaxation": {"source": "a calculated one from the Open Quantum Materials Database", "space_group": "I-42m", "cell": {"a": 5.688, "c": 13.694}, "sites": [["Au", "4e", 0, 0, 0.1054], ["Ga", "4d", 0, 0.5, 0.25], ["Se", "8i", 0.2038, 0.2038, 0.3587]]}}, "values": {"formation_energy_eV_per_atom": -0.372, "energy_above_hull_meV_per_atom": 84, "cohesive_energy_eV_per_atom": 3.43, "band_gap_eV": 1.57, "gap_is_direct": false, "least_direct_gap_eV": 1.66, "density_g_per_cm3": 6.82, "volume_Å3_per_atom": 25.83, "magnetic_order": "none", "formation_energy_with_spin_orbit_eV_per_atom": -0.363, "band_gap_with_spin_orbit_eV": 1.51, "least_direct_gap_with_spin_orbit_eV": 1.61, "dimensions_of_bonding": 3, "is_polar": false, "nearest_neighbours_Å": {"Au–Se": 2.4, "Ga–Se": 2.49}, "neighbours": {"Au": "2 Se at 2.40 Å (160° apart) and 1 Au at 2.80 Å", "Ga": "4 Se at 2.49 Å [GaSe₄ tetrahedron]", "Se": "1 Au at 2.40 Å and 2 Ga at 2.49 Å"}, "shortest_distances_of_other_pairs_Å": {"Au–Ga": 3.38, "Ga–Ga": 3.97}, "lowest_mixture_of_other_formulas": [{"formula": "Ga2Se3", "space_group": "Cc", "share_of_atoms": 0.625, "formation_energy_eV_per_atom": -0.694, "structure_is_from": "the Materials Project"}, {"formula": "AuSe", "space_group": "C2/m", "share_of_atoms": 0.25, "formation_energy_eV_per_atom": -0.088, "structure_is_from": "the Materials Project"}, {"formula": "Au", "share_of_atoms": 0.125}], "energy_above_that_mixture_meV_per_atom": 84}, "notes_on_the_results": {"notes": ["Through its 4 Se, Ga shares corners with 4 Ga (Ga–Se–Ga 105°). That count leaves out Au.", "Another structure of this formula, one from OQMD in space group P4_2/m, lies 2 meV per atom below the crystal, which counts as a tie, and its volume is about 10% larger.", "No moments survive from a start with parallel spins.", "The band gap is indirect, from a point near k = (0.25, 0.25, 0) to Γ. The least direct gap lies at Γ. Here k is in the reciprocal axes of the conventional cell."], "on_the_method": {"known_error": "On compounds with a large volume per atom in our tests, it missed measured formation enthalpies by 0.06 eV per atom and volumes by 1.7% on average. Its competing phases and elements may have used any of our builds. Put on one zero, their energies agreed within 0.13 meV per atom in nine of ten, but about one magnetic run in fifty ended in another state."}}, "run_times": {"relaxation_and_ground_state": ["The learned potential PET-MAD, first guess at the structure, which DFT may not use (8 atoms): 9 s on 4 vCPUs (AMD EPYC).", "r²SCAN+rVV10 single point, 3 runs (8 atoms): from 7 s (32 k-points) to 12 s (200 k-points) on 4 vCPUs (AMD EPYC), summing to 29 s.", "r²SCAN+rVV10 relaxation (8 atoms, 75 k-points, 6 steps): 17 s on 4 vCPUs (AMD EPYC).", "r²SCAN+rVV10 single point with band energies, 2 runs (8 atoms, 75 k-points): 10 s (bands at 10 k-points) and 14 s (bands at 35 k-points) on 4 vCPUs (AMD EPYC).", "r²SCAN+rVV10+SOC single point with band energies (8 atoms, 32 k-points, bands at 9 k-points): 19 s on 4 vCPUs (AMD EPYC).", "Together these used 6.5 vCPU-minutes."]}}